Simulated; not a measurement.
{"material": "Fm-3m ZrN(100) on Pnnm Zr₂Se(100)", "family": "joints between two conductors", "design": {"substrate": "Zr2Se", "film": "ZrN", "fit": 1}, "method": "One abrupt interface between two stoichiometric slabs in vacuum, at 0 K, with the film strained to the substrate. Indices are on the axes of each space group's standard setting. Each crystal was relaxed beforehand in r²SCAN+rVV10 in VASP. The learned potential PET-MAD ranked its faces and endings, and with D3 chose the arrangement, and but for magnetic metals and some other magnets set the film's thinning and inner displacements and each slab's far face, which DFT holds as they are. r²SCAN+rVV10 in our DFT code (PAW, 480 eV, dipole correction) relaxed up to 6 Å on each side of the interface, and the same atoms of each slab alone, for up to three pairs of endings. The values are those of the pair with the highest work of separation less the cost of its two cuts, which is the potential's less what the bare slabs gain in DFT.", "check_against_measurements": {"summary": "The works were compared with published values for 30 pairs. The 6 pairs of solid elements, whose values rest on estimated surface energies, were 0.27 J/m² off (root mean square), but the 24 of a metal on a carbide, nitride or boride, mostly measured as liquid drops and then raised by 28% (the median by which the solid metals' calculated surface energies exceed their liquids' measured surface tensions), were 1.3 J/m² too high on average, and their differences hardly beat predicting none (1.15 against 1.26 J/m²). The work functions of 41 faces, nearly all of elements, were 0.31 eV off, and 0.11 eV too low on average. Works between other compounds, and the distance, are unchecked. About a fifth of the library was added after this comparison: most of its magnets, ordered alloys and semimetals, every crystal of over 24 atoms, and those with Pr, Nd or a noble gas.", "properties": {"work of separation": {"bar": "missed, with an error in a change of 1.18 J/m², against a bar of 0.45 and 1.44 for predicting no change", "least_change_taken_as_resolved": "1.45 J/m²"}, "contact potential": {"bar": "missed, with an error in a change of 0.41 eV, against a bar of 0.30 and 0.82 for predicting no change", "least_change_taken_as_resolved": "0.45 eV"}}}, "warnings": ["Only those faces of Zr₂Se that have small cells were tried, so it may have one of lower energy.", "Nothing tests how far the two crystals would react in time, or whether this interface could be grown. Other faces, endings or oxygen contents can give very different values."], "caution": "Some of these results are doubtful; see the notes after them.", "substrate": {"formula": "Zr2Se", "space_group": "Pnnm", "lattice_lengths_A": [12.661, 15.819, 3.618], "face": "(100)", "cells_in_the_ending": 1, "outer_planes_before_relaxing": "Se, ZrSe at 0.8 Å, Zr at 1.3 Å, Zr at 1.7 Å (the cut goes through a plane of Se₂, and leaves it partly filled, with Se)", "on_the_relaxed_bare_face": "each element's outermost atom lies at a depth of 0.0 Å for Se and 0.9 Å for Zr", "bare_work_function_eV": 3.91}, "film": {"formula": "ZrN", "space_group": "Fm-3m", "lattice_lengths_A": [4.58, 4.58, 4.58], "face": "(100)", "cells_in_the_ending": 1, "outer_planes_before_relaxing": "ZrN, ZrN at 2.3 Å", "on_the_relaxed_bare_face": "each element's outermost atom lies at a depth of 0.0 Å for N and 0.2 Å for Zr", "note": "The lattice lengths are the unstrained crystal's, and the bare levels the strained film's.", "bare_work_function_eV": 2.16}, "fit": "11 cells of ZrN(100) on 2 of Zr₂Se(100), with [013] along [001], in 114.5 Å² and 204 atoms; the film is strained by +1.9% and −2.7% in the plane and +0.3% along its normal", "values": {"work_of_separation_J_per_m2": 1.3, "shortest_distance_across_A": 2.28, "contact_potential_eV": -1.75}, "standard_errors": {}, "definitions": {"work_of_separation_J_per_m2": "The energy to part the interface into two relaxed slabs, with the film still strained.", "shortest_distance_across_A": "The shortest distance between an atom of the substrate and one of the film.", "contact_potential_eV": "The film's work function less the substrate's, on the bare faces that join."}, "search": ["the learned potential PET-MAD, with D3's dispersion, relaxed 32 placings, and has a work of separation of 1.25 J/m² for this one", "Zr₂Se ends, before relaxing and in one cell of its face, in Se, ZrSe at 0.8 Å, Zr at 1.3 Å, Zr at 1.7 Å (the cut goes through a plane of Se₂, and leaves it partly filled, with Se)", "ZrN ends, before relaxing and in one cell of its face, in ZrN, ZrN at 2.3 Å"], "other_endings": [], "bonding": "shortest distance across 2.28 Å (N–Zr, the film's atom first); contacts within 1.17 times their covalent radii and 0.7 Å of both atoms' shortest: N–Zr 3.5 per nm² at 2.28–2.51 Å, Zr–Se 6.1 per nm² at 2.71–3.40 Å, Zr–Zr 5.2 per nm² at 3.06–3.93 Å", "structure": {"cell_A": [[-7.236, 0.0, 0.0], [-3.618, -15.819, 0.0], [0.0, 0.0, 40.32]], "symbols": "Se Zr Se Zr Zr Zr Se Zr Zr Zr Zr Se Zr Zr Zr Se Zr Se Se Zr Se Zr Zr Zr Se Zr Zr Zr Zr Se Zr Zr Zr Se Zr Se Se Zr Se Zr Zr Zr Se Zr Zr Zr Zr Se Zr Zr Zr Se Zr Se Se Zr Se Zr Zr Zr Se Zr Zr Zr Zr Se Zr Zr Zr Se Zr Se Zr N Zr N Zr N Zr N Zr N Zr N Zr N Zr N Zr N Zr N Zr N Zr N Zr N Zr N Zr N Zr N Zr N Zr N Zr N Zr N Zr N Zr N Zr N Zr N Zr N Zr N Zr N Zr N Zr N Zr N Zr N Zr N Zr N Zr N Zr N Zr N Zr N Zr N Zr N Zr N Zr N Zr N Zr N Zr N Zr N Zr N Zr N Zr N Zr N Zr N Zr N Zr N Zr N Zr N Zr N Zr N Zr N Zr N Zr N Zr N Zr N Zr N Zr N Zr N Zr N Zr N", "substrate_atoms": 72, "positions_from_the_learned_potential_A": [[-5.43, -6.71, 7.15], [-7.24, -4.88, 8.02], [-5.43, -10.34, 7.95], [-7.24, -8.32, 8.51], [-7.24, -1.18, 8.94], [-5.43, -14.55, 9.3], [-5.43, -3.28, 9.3], [-7.24, -11.82, 9.38], [-5.43, -6.19, 9.98], [-5.43, -9.67, 10.73], [-7.24, -3.91, 11.34], [-5.43, -12.54, 11.3], [-5.43, -1.26, 11.38], [-7.23, -14.6, 11.82], [-7.24, -7.53, 12.21], [-5.43, -5.5, 12.65], [-7.24, -11.13, 12.86], [-7.24, -1.26, 13.43], [-5.43, -9.17, 13.54], [-5.43, -3.22, 14.11], [-7.22, -13.41, 14.2], [-5.4, -15.42, 14.74], [-5.45, -6.69, 15.25], [-7.31, -9.09, 15.65], [-7.24, -4.7, 15.81], [-5.43, -11.73, 15.54], [-7.18, -1.86, 16.15], [-7.16, -13.94, 16.79], [-5.39, -4.21, 17.82], [-7.29, -11.09, 17.55], [-7.63, -6.76, 17.91], [-5.58, -9.01, 18.18], [-5.28, -0.39, 18.12], [-7.19, -2.45, 18.89], [-5.39, -11.78, 19.35], [-6.79, -14.36, 19.27], [-1.81, -6.71, 7.15], [-3.62, -4.88, 8.02], [-9.05, -10.34, 7.95], [-3.62, -8.32, 8.51], [-3.62, -1.18, 8.94], [-9.05, -14.55, 9.3], [-1.81, -3.28, 9.3], [-3.62, -11.82, 9.38], [-1.81, -6.19, 9.98], [-9.05, -9.67, 10.73], [-3.62, -3.91, 11.34], [-9.05, -12.54, 11.3], [-1.81, -1.26, 11.38], [-3.62, -14.6, 11.82], [-3.62, -7.53, 12.21], [-1.81, -5.5, 12.65], [-3.62, -11.13, 12.86], [-3.62, -1.26, 13.43], [-9.04, -9.17, 13.54], [-1.81, -3.22, 14.11], [-3.61, -13.41, 14.23], [-9.03, -15.43, 14.73], [-1.86, -6.62, 15.14], [-3.58, -9.08, 15.69], [-3.66, -4.66, 15.73], [-9.04, -11.78, 15.54], [-3.6, -1.84, 16.16], [-3.59, -13.98, 16.84], [-1.87, -4.11, 17.72], [-3.6, -11.22, 17.48], [-3.58, -6.77, 18.89], [-2.29, -9.53, 19.11], [-1.71, -0.46, 18.11], [-3.59, -2.35, 18.94], [-8.88, -12.61, 19.22], [-3.43, -14.74, 19.33], [-3.77, -6.8, 32.97], [-4.59, -8.96, 33.17], [-5.91, -6.09, 30.78], [-3.77, -6.8, 30.81], [-3.77, -6.8, 28.5], [-2.95, -4.65, 28.5], [-5.91, -6.08, 26.2], [-3.77, -6.8, 26.2], [-3.76, -6.8, 23.8], [-5.89, -6.09, 23.78], [-5.89, -6.06, 21.42], [-3.74, -6.75, 21.37], [-2.46, -9.68, 32.97], [-3.28, -11.83, 33.17], [-4.6, -8.96, 30.78], [-2.46, -9.68, 30.81], [-2.46, -9.68, 28.5], [-8.87, -7.52, 28.5], [-4.59, -8.96, 26.2], [-2.46, -9.68, 26.2], [-2.45, -9.64, 23.82], [-4.58, -8.94, 23.8], [-4.59, -8.94, 21.39], [-2.43, -9.63, 21.47], [-2.13, -2.49, 32.97], [-2.95, -4.64, 33.17], [-4.27, -1.77, 30.78], [-2.13, -2.49, 30.81], [-2.13, -2.49, 28.5], [-1.31, -0.33, 28.5], [-4.27, -1.77, 26.2], [-2.13, -2.49, 26.2], [-2.13, -2.53, 23.94], [-4.27, -1.79, 23.89], [-4.26, -1.77, 21.69], [-2.1, -2.47, 21.7], [-8.05, -5.36, 32.97], [-8.87, -7.52, 33.17], [-2.95, -4.65, 30.78], [-8.05, -5.37, 30.81], [-8.05, -5.36, 28.5], [-7.23, -3.21, 28.5], [-2.95, -4.65, 26.2], [-8.05, -5.36, 26.2], [-8.03, -5.38, 23.88], [-2.94, -4.67, 23.78], [-2.93, -4.59, 21.5], [-8.0, -5.32, 21.61], [-6.73, -8.24, 32.97], [-7.55, -10.4, 33.17], [-8.87, -7.52, 30.78], [-6.73, -8.24, 30.81], [-6.73, -8.24, 28.5], [-5.91, -6.08, 28.5], [-8.87, -7.52, 26.2], [-6.73, -8.24, 26.2], [-6.71, -8.23, 23.87], [-8.86, -7.52, 23.8], [-8.79, -7.46, 21.46], [-6.7, -8.22, 21.65], [-4.1, -13.99, 32.97], [-1.3, -0.33, 33.17], [-6.24, -13.28, 30.78], [-4.1, -13.99, 30.81], [-4.1, -13.99, 28.5], [-3.28, -11.84, 28.5], [-6.24, -13.27, 26.2], [-4.1, -13.99, 26.2], [-4.12, -13.97, 23.99], [-6.26, -13.26, 23.95], [-6.32, -13.37, 21.73], [-4.18, -14.01, 21.87], [-6.4, -1.05, 32.97], [-7.22, -3.21, 33.17], [-1.31, -0.33, 30.78], [-6.4, -1.05, 30.81], [-6.4, -1.05, 28.5], [-9.2, -14.71, 28.5], [-1.31, -0.33, 26.2], [-6.4, -1.05, 26.2], [-6.4, -1.08, 23.96], [-1.31, -0.35, 23.89], [-1.3, -0.32, 21.73], [-6.41, -1.07, 21.73], [-5.09, -3.93, 32.97], [-5.91, -6.08, 33.17], [-7.23, -3.21, 30.78], [-5.09, -3.93, 30.81], [-5.09, -3.93, 28.5], [-4.27, -1.77, 28.5], [-7.23, -3.21, 26.2], [-5.09, -3.93, 26.2], [-5.08, -3.96, 23.91], [-7.22, -3.22, 23.86], [-7.22, -3.19, 21.63], [-5.08, -3.89, 21.64], [-8.38, -12.56, 32.97], [-9.2, -14.71, 33.17], [-3.28, -11.84, 30.78], [-8.38, -12.56, 30.81], [-8.38, -12.56, 28.5], [-7.56, -10.4, 28.5], [-3.28, -11.84, 26.2], [-8.38, -12.56, 26.2], [-8.4, -12.53, 23.9], [-3.29, -11.81, 23.91], [-3.29, -11.83, 21.69], [-8.45, -12.61, 21.59], [-7.06, -15.43, 32.97], [-4.26, -1.77, 33.17], [-9.2, -14.71, 30.78], [-7.06, -15.43, 30.81], [-7.06, -15.43, 28.5], [-6.24, -13.27, 28.5], [-9.2, -14.71, 26.2], [-7.06, -15.43, 26.2], [-7.08, -15.45, 23.99], [-9.22, -14.71, 23.91], [-9.26, -14.77, 21.68], [-7.11, -15.52, 21.82], [-5.42, -11.12, 32.97], [-6.24, -13.27, 33.17], [-7.56, -10.4, 30.78], [-5.42, -11.12, 30.81], [-5.42, -11.12, 28.5], [-4.59, -8.96, 28.5], [-7.56, -10.4, 26.2], [-5.42, -11.12, 26.2], [-5.43, -11.09, 23.86], [-7.56, -10.38, 23.83], [-7.54, -10.39, 21.52], [-5.44, -11.19, 21.55]], "relaxed_positions_A": [[-5.43, -6.71, 7.15], [-7.24, -4.88, 8.02], [-5.43, -10.34, 7.95], [-7.24, -8.32, 8.51], [-7.24, -1.18, 8.94], [-5.43, -14.55, 9.3], [-5.43, -3.28, 9.3], [-7.24, -11.82, 9.38], [-5.43, -6.19, 9.98], [-5.43, -9.67, 10.73], [-7.24, -3.91, 11.34], [-5.43, -12.54, 11.3], [-5.43, -1.26, 11.38], [-7.23, -14.6, 11.82], [-7.24, -7.53, 12.21], [-5.43, -5.5, 12.65], [-7.24, -11.13, 12.86], [-7.24, -1.26, 13.43], [-5.43, -9.17, 13.54], [-5.43, -3.22, 14.11], [-7.22, -13.41, 14.22], [-5.41, -15.42, 14.69], [-5.45, -6.68, 15.29], [-7.3, -9.09, 15.62], [-7.25, -4.67, 15.79], [-5.43, -11.69, 15.55], [-7.19, -1.83, 16.16], [-7.17, -13.91, 16.83], [-5.41, -4.17, 17.81], [-7.31, -11.05, 17.57], [-7.59, -6.78, 17.98], [-5.51, -8.99, 18.19], [-5.31, -0.42, 18.15], [-7.22, -2.44, 18.91], [-5.38, -11.75, 19.38], [-6.93, -14.44, 19.32], [-1.81, -6.71, 7.15], [-3.62, -4.88, 8.02], [-9.05, -10.34, 7.95], [-3.62, -8.32, 8.51], [-3.62, -1.18, 8.94], [-9.05, -14.55, 9.3], [-1.81, -3.28, 9.3], [-3.62, -11.82, 9.38], [-1.81, -6.19, 9.98], [-9.05, -9.67, 10.73], [-3.62, -3.91, 11.34], [-9.05, -12.54, 11.3], [-1.81, -1.26, 11.38], [-3.62, -14.6, 11.82], [-3.62, -7.53, 12.21], [-1.81, -5.5, 12.65], [-3.62, -11.13, 12.86], [-3.62, -1.26, 13.43], [-9.04, -9.17, 13.54], [-1.81, -3.22, 14.11], [-3.61, -13.42, 14.23], [-9.03, -15.42, 14.67], [-1.86, -6.62, 15.19], [-3.58, -9.08, 15.65], [-3.66, -4.63, 15.73], [-9.03, -11.76, 15.53], [-3.62, -1.81, 16.16], [-3.6, -13.98, 16.86], [-1.87, -4.13, 17.76], [-3.58, -11.21, 17.48], [-3.55, -6.76, 18.94], [-2.33, -9.52, 19.14], [-1.73, -0.45, 18.13], [-3.59, -2.37, 18.96], [-8.91, -12.59, 19.19], [-3.46, -14.69, 19.36], [-3.75, -6.81, 32.99], [-4.57, -8.97, 33.19], [-5.89, -6.09, 30.8], [-3.75, -6.81, 30.83], [-3.75, -6.81, 28.52], [-2.93, -4.65, 28.52], [-5.89, -6.09, 26.22], [-3.75, -6.81, 26.22], [-3.74, -6.8, 23.82], [-5.87, -6.09, 23.8], [-5.87, -6.07, 21.43], [-3.73, -6.75, 21.45], [-2.44, -9.69, 32.99], [-3.26, -11.84, 33.19], [-4.57, -8.97, 30.8], [-2.44, -9.69, 30.83], [-2.44, -9.69, 28.52], [-8.85, -7.53, 28.52], [-4.57, -8.97, 26.22], [-2.44, -9.69, 26.22], [-2.42, -9.65, 23.82], [-4.56, -8.95, 23.83], [-4.59, -8.94, 21.38], [-2.42, -9.63, 21.52], [-2.11, -2.5, 32.99], [-2.93, -4.65, 33.19], [-4.25, -1.78, 30.8], [-2.11, -2.5, 30.83], [-2.11, -2.5, 28.52], [-1.28, -0.34, 28.52], [-4.24, -1.78, 26.22], [-2.11, -2.5, 26.22], [-2.11, -2.55, 23.96], [-4.24, -1.8, 23.91], [-4.23, -1.76, 21.67], [-2.07, -2.49, 21.73], [-8.03, -5.37, 32.99], [-8.85, -7.53, 33.19], [-2.93, -4.66, 30.8], [-8.03, -5.37, 30.83], [-8.03, -5.37, 28.52], [-7.2, -3.22, 28.52], [-2.93, -4.65, 26.22], [-8.03, -5.37, 26.22], [-8.02, -5.39, 23.9], [-2.92, -4.68, 23.8], [-2.91, -4.6, 21.44], [-7.97, -5.34, 21.64], [-6.71, -8.25, 32.99], [-7.53, -10.41, 33.19], [-8.85, -7.53, 30.8], [-6.71, -8.25, 30.83], [-6.71, -8.25, 28.52], [-5.89, -6.09, 28.52], [-8.85, -7.53, 26.22], [-6.71, -8.25, 26.22], [-6.7, -8.22, 23.88], [-8.84, -7.52, 23.82], [-8.79, -7.48, 21.47], [-6.68, -8.22, 21.7], [-4.08, -14.0, 32.99], [-1.28, -0.34, 33.19], [-6.22, -13.28, 30.8], [-4.08, -14.0, 30.83], [-4.08, -14.0, 28.52], [-3.26, -11.84, 28.52], [-6.22, -13.28, 26.22], [-4.08, -14.0, 26.22], [-4.08, -13.96, 23.99], [-6.23, -13.27, 23.96], [-6.29, -13.37, 21.73], [-4.16, -14.02, 21.9], [-6.38, -1.06, 32.99], [-7.2, -3.21, 33.19], [-1.29, -0.34, 30.8], [-6.38, -1.06, 30.83], [-6.38, -1.06, 28.52], [-9.18, -14.72, 28.52], [-1.28, -0.34, 26.22], [-6.38, -1.06, 26.22], [-6.37, -1.09, 23.98], [-1.29, -0.36, 23.92], [-1.27, -0.34, 21.74], [-6.39, -1.08, 21.76], [-5.07, -3.94, 32.99], [-5.89, -6.09, 33.19], [-7.21, -3.22, 30.8], [-5.07, -3.94, 30.83], [-5.07, -3.94, 28.52], [-4.24, -1.78, 28.52], [-7.2, -3.22, 26.22], [-5.07, -3.94, 26.22], [-5.06, -3.98, 23.93], [-7.19, -3.23, 23.88], [-7.19, -3.2, 21.63], [-5.06, -3.91, 21.67], [-8.36, -12.56, 32.99], [-9.18, -14.72, 33.19], [-3.26, -11.85, 30.8], [-8.36, -12.56, 30.83], [-8.36, -12.56, 28.52], [-7.53, -10.41, 28.52], [-3.26, -11.84, 26.22], [-8.36, -12.56, 26.22], [-8.37, -12.53, 23.93], [-3.28, -11.82, 23.93], [-3.25, -11.79, 21.68], [-8.43, -12.61, 21.65], [-7.04, -15.44, 32.99], [-4.24, -1.78, 33.19], [-9.18, -14.72, 30.8], [-7.04, -15.44, 30.83], [-7.04, -15.44, 28.52], [-6.22, -13.28, 28.52], [-9.18, -14.72, 26.22], [-7.04, -15.44, 26.22], [-7.06, -15.45, 24.0], [-9.19, -14.73, 23.91], [-9.22, -14.78, 21.67], [-7.06, -15.52, 21.86], [-5.4, -11.13, 32.99], [-6.22, -13.28, 33.19], [-7.53, -10.41, 30.8], [-5.4, -11.13, 30.83], [-5.4, -11.13, 28.52], [-4.57, -8.97, 28.52], [-7.53, -10.41, 26.22], [-5.4, -11.13, 26.22], [-5.41, -11.09, 23.86], [-7.54, -10.39, 23.84], [-7.5, -10.39, 21.48], [-5.4, -11.2, 21.59]], "largest_force_eV_per_A": 0.059}, "notes_on_the_results": {"warnings": ["The joined cell has rearranged, moving an atom of Zr in Zr₂Se by 1.2 Å, and another search could end elsewhere."]}, "run_times": ["structure search with the learned potential PET-MAD and D3 (204 atoms): 312 s on 16 vCPUs (AMD EPYC).", "r²SCAN+rVV10 relaxation of a slab in our DFT code, 3 runs (72 to 204 atoms): 107 to 843 s each on 16 vCPUs (AMD EPYC).", "r²SCAN+rVV10 single point of a slab in our DFT code (204 atoms): 428 s on 60 vCPUs (AMD EPYC).", "r²SCAN+rVV10 single point of a slab in our DFT code, 2 runs (72 to 132 atoms): 119 to 191 s each on 16 vCPUs (Intel Xeon)."]}